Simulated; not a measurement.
{"formula": "Nb6FeAs2", "space_group": "P-62m", "property": "Bader charges", "method": {"name": "r²SCAN, with Bader's analysis of the density", "program": "our DFT code", "known_error": "In our tests on over 100 crystals, our DFT code's and VASP's mean charges of an element differed by 0.01 e in the median, and by about 0.3 e at most, in perchlorates, where our DFT code's match a calculation with all the electrons."}, "notes": ["Sites are numbered by element in the order of the structure's list, and are given only where an element's atoms differ by 0.05 e or more.", "A Bader charge is not an oxidation state: in a salt it's usually smaller, and in an alloy it also counts how the atoms share the space.", "Our own script averages the atoms' charges, and gives any maximum of the density on a bond between two like atoms of a non-metal or metalloid to those atoms.", "Electrons between the atoms, as in an electride, count as an atom's unless the density has a maximum there.", "The remaining notes are on the crystal's structure and ground state.", "r²SCAN puts the magnetic metals Cr, Fe and Co too low in energy beside many of their compounds, so one that has been made can seem unstable, most of all where that element is among its competing phases.", "r²SCAN can give a metal moments that are too large, or that the real one lacks, and can choose the wrong order."], "structure": {"cell": {"a": 7.075, "c": 3.44}, "sites": [["Nb", "3f", 0.413, 0, 0], ["Nb", "3g", 0.7512, 0, 0.5], ["Fe", "1a", 0, 0, 0], ["As", "2d", "1/3", "2/3", 0.5]], "relaxed_in": "r²SCAN", "starting_structure": "a calculated one from the Alexandria database"}, "values": {"mean_charges_e": {"Nb": 0.71, "Fe": -1.29, "As": -1.48}, "charges_of_unlike_sites_e": {"Nb1": 0.77, "Nb2": 0.65}, "mean_basin_volumes_Å3": {"Nb": 15.7, "Fe": 15.2, "As": 19.9}}, "ground_state": {"method": "r²SCAN", "program": "our DFT code", "energy_above_hull_meV_per_atom": 65, "magnetic_order": "antiferromagnetic"}, "run_times": {"this_property": ["Our DFT code, r²SCAN single point with Bader charges (18 atoms, 7×7×7 k-mesh, spin-polarised): 89 s on 16 vCPUs (AMD EPYC)."]}}